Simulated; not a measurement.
{"property": "charge levels of a point defect", "host": "zinc-blende BAs", "formula": "BAs", "space_group": "F-43m", "defect": "Be on a site of B", "symbol": "Be_B", "method": "The defects' values and the gaps are calculated by DFT, and not measured. The main ones are the hybrid HSE06's, with r²SCAN's beside them where those were obtained. The program is the DFT code, a plane-wave PAW code, at 420 eV, with one mean-value k-point in each supercell. In every functional the cell is held at r²SCAN's lattice, and the host's sites and the distances between them are r²SCAN's. At each charge r²SCAN relaxed many starts in the small cell (sites, bonds made or broken, spins and random moves), and the best of those in the main cell. HSE06 then relaxed the best few at the charges that might be stable, with further starts where a carrier might settle on one atom. In the main cell the lowest states' energies add r²SCAN's change from that k-point to a 2×2×2 mesh. Charged cells have Kumagai and Oba's correction (Phys. Rev. B 89, 195205), by our own code, with the static permittivity. Band edges are the perfect crystal's in the same functional, a hybrid's from a coarse mesh plus r²SCAN's change to a fine one, and they aren't shifted to the measured gap. As a check of the size, r²SCAN's lowest structures were relaxed again in the large cell. There is no spin–orbit coupling, dispersion term or vibrational energy. Each run's spin is collinear and fixed. Open shells with no net spin were tried only on dangling bonds in a covalent crystal, or where some moments had turned over by themselves. Holes on separate anions were mostly tried only with parallel spins, so their net spin is undecided.", "known_error": "Against 60 measured levels of pairs, most of them in Si and none a deep one in an oxide, this method's HSE06 missed by 0.09 eV on average and by at most 0.42, so close levels or spins may be in the wrong order, and 14 of the 60 came out metastable or at or beyond a band's edge. Against 18 measured binding energies HSE06 missed by 0.21 eV on average and by at most 0.74, nearly always binding too strongly. Other functionals' values weren't checked against measurements. Levels in wide-gap oxides and nitrides are probably less sure, since they move with the share of exact exchange. The large cell moved about 95% of r²SCAN's levels and bindings by 0.09 eV or less, though it tends to move a layered host's further. Searching 61 defects again, with three times the random moves, found a lower state in HSE06 for 5 of them, by 0.2 to 0.5 eV, and at 7 of 183 stable charges.", "definitions": "Each charge has the lowest sites, shape and spin that were found for it, so a level may join states on unlike sites. Levels are thermodynamic. Stable charges, structures and unlabelled values are HSE06's. A level at or just beyond an edge is of a localised state, and may lie inside the real gap, above all where HSE06's is too narrow. Another functional's values are for the same charges, from its own valence band, and may lie outside its own gap. They're left out where no such state was obtained in it, or its lowest isn't counted. A state isn't counted if a carrier has over 30% of its weight spread on the far half of the atoms, so shallow, hydrogen-like levels are missing, and such a donor or acceptor shows as charged across the gap. Nor is one in which the host breaks down at an extreme charge, by joining its anions with more holes than the parts bring or by further atoms leaving their sites, though most that have a milder charge's shape do count, as do most pairs with v_O at +2. Such states weren't searched in full. A state's energy is its cell's less the perfect cell's, with its electrons exchanged at the valence band's top and no reservoir for its atoms. Its nearest atoms are in Å from its middle. An atom's moment is the spin in its share of the cell, which can be a neighbour's dangling bond's. A small v is a vacancy.", "notes_with_values_in_HSE06_unless_they_name_another_method": [], "band_gap_eV": {"HSE06": 1.83, "r2SCAN": 1.38}, "stable_charges_in_HSE06": [-1], "charge_transition_levels": [], "states": [{"method": "HSE06, with r²SCAN's change to the finer mesh in its energy", "charge": -1, "stable_for_fermi_levels_eV": [0.0, 1.83], "net_spin_μB": 0, "structure": "One Be lies on a 4-fold site of B, with 4 As at 2.13 to 2.14 Å.", "energy_eV": {"HSE06": 63.941}, "of_which_Kumagai_Oba_correction_eV": 0.151, "nearest_atoms": ["Be 0.00 0.00 0.00", "As 1.23 1.23 1.23", "As 1.23 -1.24 -1.23", "As -1.24 -1.23 1.23", "As -1.24 1.23 -1.23"]}], "search": {"charges_tried": [-3, -2, -1, 0, 1], "r2SCAN_relaxations_in_the_small_cell": 161, "r2SCAN_relaxations_in_the_main_cell": 5, "HSE06_relaxations": 1}, "host_crystal": {"lattice": "relaxed in r²SCAN", "primitive_cell_Å": ["2.3919 -2.3919 0.0000", "-2.3919 0.0000 -2.3919", "2.3919 2.3919 0.0000"], "atoms_Å": ["B 0.0000 0.0000 0.0000", "As 1.1960 -1.1960 -1.1960"], "static_permittivity_in_r2SCAN_xx_yy_zz": [9.4, 9.4, 9.4], "supercells": {"small": {"atoms": 64, "nearest_image_Å": 9.6}, "main": {"atoms": 216, "nearest_image_Å": 14.4, "matrix": [[-3, 0, 3], [-3, 0, -3], [-3, -6, -3]], "k_point": [0.23, -0.23, -0.25]}, "large": {"atoms": 512, "nearest_image_Å": 19.1}}}, "run_times": ["search of many r²SCAN relaxations, four at a time, in the small cell, 5 runs (64 atoms): 193 to 581 s each on 16 vCPUs (AMD EPYC).", "r²SCAN relaxation, in the main cell, 6 runs: 4 to 6 s each on one H100.", "HSE06 band edges, in the primitive cell (2 atoms): 8 s on 32 vCPUs (AMD EPYC).", "r²SCAN band edges, in the primitive cell, 2 runs (2 atoms): 6 to 22 s each on 32 vCPUs (AMD EPYC).", "HSE06 relaxation, in the main cell, 2 runs: 8 s each on one H100.", "r²SCAN single point, in the main cell on 2×2×2 k-points, 3 runs: 6 s each on one H100.", "r²SCAN single point, in the main cell: 4 s on one H100.", "r²SCAN relaxation, in the large cell, 2 runs: 9 to 11 s each on one H100."]}